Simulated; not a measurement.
{"formula": "Sr3Ca2Ag", "space_group": "P-1", "property": "Bader charges", "method": {"name": "r²SCAN, with Bader's analysis of the density", "program": "our DFT code", "known_error": "In our tests on over 100 crystals, our DFT code's and VASP's mean charges of an element differed by 0.01 e in the median, and by about 0.3 e at most, in perchlorates, where our DFT code's match a calculation with all the electrons."}, "notes": ["Sites are numbered by element in the order of the structure's list, and are given only where an element's atoms differ by 0.05 e or more.", "A Bader charge is not an oxidation state: in a salt it's usually smaller, and in an alloy it also counts how the atoms share the space.", "Our own script averages the atoms' charges, and gives any maximum of the density on a bond between two like atoms of a non-metal or metalloid to those atoms."], "caution": "Some of these results are doubtful; see the notes after them.", "structure": {"cell": {"a": 6.548, "b": 7.894, "c": 10.279, "alpha": 84.33, "beta": 80.38, "gamma": 87.67}, "sites": [["Sr", "2i", 0.1302, 0.2144, 0.4336], ["Sr", "2i", 0.3129, 0.9565, 0.7983], ["Sr", "2i", 0.3445, 0.4913, 0.6831], ["Ca", "2i", 0.2021, 0.772, 0.2007], ["Ca", "2i", 0.2287, 0.3353, 0.0498], ["Ag", "2i", 0.3978, 0.8449, 0.4704]], "relaxed_in": "r²SCAN", "starting_structure": "a calculated one from the Alexandria database"}, "values": {"mean_charges_e": null}, "ground_state": {"method": "r²SCAN", "program": "our DFT code", "energy_above_hull_meV_per_atom": 51, "magnetic_order": "ferromagnetic", "kind_of_order_is_decided_in_this_method": false}, "notes_on_the_results": {"notes": ["A run for this analysis departs from the ground state's: a moment differs by 0.17 μB. So one of the two isn't converged, or they are in different states. For that reason its figures, which follow, don't count as the crystal's values.", "Bader charges, in e, as each element's mean: Sr +0.94, Ca −0.41 and Ag −1.98.", "Where an element's atoms differ, their charges by site are: Sr1 +0.99, Sr2 +0.98, Sr3 +0.84, Ca1 −0.15 and Ca2 −0.68.", "The atoms' regions have mean volumes, in Å³, of: Sr 31.8, Ca 56.8 and Ag 51.6.", "The remaining notes are on the crystal's structure and ground state.", "The magnetic order is undecided, since a rougher run with opposed spins, which are slight within the atomic spheres, ended near or below parallel spins and wasn't followed up. DFT often gives a metal weak moments that the real one lacks, so this one's may not be real."]}, "run_times": {"this_property": ["Our DFT code, r²SCAN single point with Bader charges, 2 runs (12 atoms, 192 k-points, spin-polarised): 6.1 to 7.8 min each on 16 vCPUs (AMD EPYC)."]}}